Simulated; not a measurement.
{"formula": "Bi2SeS2", "space_group": "Immm", "property": "lattice thermal conductivity", "of": {"temperature_K": 300}, "method": {"name": "the phonons' Boltzmann equation by relaxation times, with three-phonon and isotope scattering, and wave-like tunnelling between branches, on forces from r²SCAN+rVV10", "program": "The DFT code and phono3py 4.13, with our own scripts for the force constants", "known_error": "In our tests near 300 K, some in PBEsol, crystals that were too anharmonic for this method or had imaginary modes came out at 0.3 to 4 times the measured value."}, "notes": ["Se and S are ordered here on sites with like surroundings, over which a real sample may mix them at random. The conductivity is the ordered model's. Scattering by disorder is left out, so the disordered alloy's may be several times lower, above all where it mixes unlike masses.", "Wavevectors q are in the reciprocal axes of the conventional cell.", "The vibrations are calculated without spin–orbit coupling, which can shift them with such heavy atoms.", "The remaining notes are on the crystal's structure and ground state.", "The ground state's two gaps alone don't show whether spin–orbit coupling has inverted the bands.", "Without spin–orbit coupling, the gap in r²SCAN+rVV10 of a compound of Pb, Bi or Po can be far wider than the real one, as it is in PbTe and Bi₂Te₃.", "With spin–orbit coupling a gap in r²SCAN+rVV10 is usually too narrow, unless the bands are inverted, so it needn't be nearer the real one than the gap without."], "caution": "Some of these results are doubtful; see the notes after them.", "structure": {"cell": {"a": 4.083, "b": 5.559, "c": 12.976}, "sites": [["Bi", "4i", 0, 0, 0.1607], ["Se", "2b", 0, 0.5, 0.5], ["S", "4j", 0.5, 0, 0.3082]], "relaxed_in": "r²SCAN+rVV10", "starting_structure": "a calculated one from the Alexandria database"}, "values": {"conductivity_W_per_m_K": null}, "ground_state": {"method": "r²SCAN+rVV10", "program": "dft", "energy_above_hull_meV_per_atom": 81, "magnetic_order": "none"}, "notes_on_the_results": {"notes": ["The conductivity isn't settled, since the fitted force constants give imaginary phonons, among them one of 6i cm⁻¹ at q = (0, 0, 2/5) (in the Brillouin zone of Immm), moving the atoms mostly along b, with 61% of its kinetic energy on Bi and 37% on Se, which may be the fit's error or a real instability.", "With the imaginary modes simply left out, phono3py gives 0.93 W/(m K) at 300 K, as a mean over directions, with principal values from 0.46 to 1.3. That is by relaxation times and tunnelling, and without four-phonon scattering. It may be far off, and counts as no value. In our test in DFT, five real crystals with modes of up to 110i cm⁻¹ came out at 0.3 to 1.9 times their measured conductivities.", "Its harmonic spectrum, by frozen waves, leaves it unsettled whether any mode is imaginary. The lowest came out at 8i cm⁻¹ at Γ.", "The remaining notes are on the crystal's structure and ground state.", "Another structure of this formula, one built by analogy with a form of Bi₂Te₂Se, in space group R-3m, lies 39 meV per atom below the crystal."]}, "run_times": {"this_property": ["Drawing of randomly displaced supercells: 1 s on 4 vCPUs (Intel Xeon).", "r²SCAN+rVV10 single point, 96 runs: from 7 s (20 atoms, 18 k-points) to 24 s (30 atoms, 3×3×3 k-mesh) on 16 vCPUs (AMD EPYC), summing to 17 min.", "r²SCAN+rVV10 single point, 46 runs: from 16 s (20 atoms, 12 k-points) to 28 s (25 atoms, 9 k-points) on 4 vCPUs (AMD EPYC), summing to 16 min.", "r²SCAN DFPT permittivity and Born charges with their ground state (5 atoms, 160 k-points, 1,960-point k-mesh for the density and further k-points of its own for the field's response): 86 s on 16 vCPUs (AMD EPYC).", "phono3py, harmonic phonons, after a fit of force constants to given forces (5 atoms, 2,470 q-points): 18 s on 16 vCPUs (AMD EPYC).", "phono3py, phonon Boltzmann transport by relaxation times with three-phonon scattering, after a fit of force constants to given forces (5 atoms, 2,470 q-points): 4.3 min on 16 vCPUs (AMD EPYC).", "Together these used 7.2 vCPU-hours."]}}